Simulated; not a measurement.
{"formula": "Sc2MgZr5", "space_group": "Amm2", "property": "relaxed structure and formation energy", "method": {"name": "r²SCAN", "program": "dft", "known_error": "On alloys and other crystals with few anions or none in our tests, it missed measured formation enthalpies by 0.05 eV per atom and volumes by 1.5% on average. Its competing phases and elements may have used any of our builds. Put on one zero, their energies agreed within 0.13 meV per atom in nine of ten, but about one magnetic run in fifty ended in another state."}, "notes": ["A learned potential took the relaxation's first steps, and DFT finished it. No distortion of lower symmetry was looked for, except any that an order of spins or orbitals brings, so the crystal may be unstable against one.", "The hull is built from a list of measured and predicted phases of these elements, in the same method. Most of those were relaxed by a learned potential and then loosely by DFT, which in a few left the potential's cell as it was.", "In our tests the cohesive energies of 22 transition metals missed by 0.4 eV per atom on average, and a compound carries its elements' errors in proportion.", "The states at the Fermi level are averaged over about 0.1 eV.", "A label such as Sc1 counts that element's sites, in the structure's order.", "The formation energy is relative to hcp Sc (ferromagnetic in r²SCAN, unlike the real metal; the moments lower that metal by about 40 meV per Sc atom), hcp Mg and ω-Zr (lower in r²SCAN than its usual form).", "Our list of phases has no other structure of this formula, so none was compared."], "caution": "Some of these results are doubtful; see the notes after them.", "structure": {"cell": {"a": 5.137, "b": 6.471, "c": 11.29}, "sites": [["Sc", "2a", 0, 0, 0], ["Sc", "2b", 0.5, 0, 0.3347], ["Mg", "2a", 0, 0, 0.4995], ["Zr", "2b", 0.5, 0, 0.8339], ["Zr", "4d", 0, 0.2434, 0.7529], ["Zr", "4e", 0.5, 0.2495, 0.0869]], "relaxed_in": "r²SCAN", "before_relaxation": {"source": "a calculated one from the Open Quantum Materials Database", "space_group": "Amm2", "cell": {"a": 5.121, "b": 6.418, "c": 11.236}, "sites": [["Sc", "2a", 0, 0, 0], ["Sc", "2b", 0.5, 0, 0.3358], ["Mg", "2a", 0, 0, 0.5009], ["Zr", "2b", 0.5, 0, 0.8339], ["Zr", "4d", 0, 0.2445, 0.7531], ["Zr", "4e", 0.5, 0.248, 0.086]]}}, "values": {"formation_energy_eV_per_atom": 0.056, "energy_above_hull_meV_per_atom": 83, "cohesive_energy_eV_per_atom": 4.72, "band_gap_eV": 0.0, "states_at_fermi_level_per_eV_per_atom": 1.22, "unenhanced_sommerfeld_coefficient_mJ_per_K2_per_mol_of_atoms": 2.86, "density_g_per_cm3": 5.05, "volume_Å3_per_atom": 23.46, "magnetic_order": "ferromagnetic", "kind_of_order_is_decided_in_this_method": false, "net_moment_μB_per_formula_unit": 1.01, "dimensions_of_bonding": 3, "is_polar": true, "nearest_neighbours_Å": {"Zr–Zr": 3.15, "Sc–Mg": 3.17, "Sc–Zr": 3.18}, "neighbours": {"Sc1": "10 Zr at 3.18 to 3.30 Å and 2 Mg at 3.24 Å [anticuboctahedron]", "Sc2": "2 Mg at 3.17 Å and 10 Zr at 3.19 to 3.28 Å [anticuboctahedron]", "Mg": "4 Sc (2 at 3.17 and 2 at 3.24 Å) and 8 Zr (4 at 3.19, 2 at 3.24 and 2 at 3.27 Å) [anticuboctahedron]", "Zr1": "8 Zr (4 at 3.15, 2 at 3.23 and 2 at 3.28 Å) and 4 Sc (2 at 3.18 and 2 at 3.24 Å) [anticuboctahedron]", "Zr2": "6 Zr (3 at 3.15, 2 at 3.18 and 1 at 3.32 Å), 4 Sc (2 at 3.19, 1 at 3.20 and 1 at 3.30 Å) and 2 Mg at 3.24 and 3.27 Å [anticuboctahedron]", "Zr3": "6 Zr at 3.18 to 3.28 Å, 4 Sc (2 at 3.19, 1 at 3.23 and 1 at 3.28 Å) and 2 Mg at 3.19 Å [anticuboctahedron]"}, "lowest_mixture_of_other_formulas": [{"formula": "ScZr8", "space_group": "P6/mmm", "share_of_atoms": 0.587, "formation_energy_eV_per_atom": -0.02, "structure_is_by_analogy": true}, {"formula": "Sc2MgZr", "space_group": "P4/mmm", "share_of_atoms": 0.326, "formation_energy_eV_per_atom": -0.032, "structure_is_from": "OQMD"}, {"formula": "ScMg2Zr", "space_group": "P4mm", "share_of_atoms": 0.087, "formation_energy_eV_per_atom": -0.057, "structure_is_from": "Alexandria"}], "energy_above_that_mixture_meV_per_atom": 83}, "notes_on_the_results": {"notes": ["The magnetic order is undecided, since the lowest states are too close to rank with confidence. DFT often gives a metal weak moments that the real one lacks, so this one's may not be real."]}, "run_times": {"relaxation_and_ground_state": ["The learned potential PET-MAD, first guess at the structure, which DFT may not use (8 atoms): 12 s on 4 vCPUs (AMD EPYC).", "r²SCAN single point, 6 runs (8 atoms): from 16 s (252 k-points, light settings) to 47 s (288 k-points, spin-polarised, light settings) on 4 vCPUs, summing to 3.0 min.", "r²SCAN single point, 13 runs (spin-polarised): from 17 s (16 atoms, 144 k-points, light settings) to 84 s (16 atoms, 126 k-points, light settings) on 16 vCPUs, summing to 9.2 min.", "r²SCAN relaxation, 3 runs: from 14 s (8 atoms, 192 k-points, 6 steps) to 79 s (16 atoms, 256 k-points, spin-polarised, 4 steps) on 16 vCPUs (AMD EPYC), summing to 1.9 min.", "r²SCAN single point with band energies (8 atoms, 512 k-points, bands at 202 k-points, spin-polarised): 33 s on 16 vCPUs (AMD EPYC).", "Together these used 3.3 vCPU-hours."]}}